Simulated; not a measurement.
{"formula": "KGd(CO3)F2", "space_group": "Fddd", "property": "Bader charges", "method": {"name": "r²SCAN, with Bader's analysis of the density", "program": "our DFT code", "known_error": "In our tests on over 100 crystals, our DFT code's and VASP's mean charges of an element differed by 0.01 e in the median, and by about 0.3 e at most, in perchlorates, where our DFT code's match a calculation with all the electrons."}, "notes": ["A Bader charge is not an oxidation state: in a salt it's usually smaller, and in an alloy it also counts how the atoms share the space.", "Our own script averages the atoms' charges, and gives any maximum of the density on a bond between two like atoms of a non-metal or metalloid to those atoms.", "The remaining notes are on the crystal's structure and ground state.", "The gap in r²SCAN is typically 20 to 30% too narrow, by our tests.", "r²SCAN can choose the wrong magnetic order, or give one to a crystal that really has none."], "caution": "The crystal's structure or ground state is in some doubt; see the notes after the results.", "values": {"mean_charges_e": {"K": 0.89, "Gd": 2.32, "C": 2.37, "O": -1.32, "F": -0.81}, "mean_basin_volumes_Å3": {"K": 18.7, "Gd": 13.8, "C": 2.9, "O": 14.3, "F": 14.0}}, "structure": {"origin_choice": 2, "cell": {"a": 6.992, "b": 11.133, "c": 21.879}, "sites": [["K", "16g", 0.125, 0.125, 0.0428], ["Gd", "16f", 0.125, 0.4423, 0.125], ["C", "16g", 0.125, 0.125, 0.503], ["O", "16g", 0.125, 0.125, 0.5625], ["O", "32h", 0.035, 0.3755, 0.0255], ["F", "32h", 0.0605, 0.0197, 0.8909]], "relaxed_in": "r²SCAN", "starting_structure": "a measured one from the Crystallography Open Database"}, "ground_state": {"method": "r²SCAN", "program": "our DFT code", "energy_above_hull_meV_per_atom": 0, "magnetic_order": "ferromagnetic", "kind_of_order_is_decided_in_this_method": false}, "notes_on_the_results": {"notes": ["The remaining notes are on the crystal's structure and ground state.", "The magnetic order is undecided, since the lowest states are too close to rank with confidence.", "The gap depends on the order: in r²SCAN and on the same k-points, another state, with opposed spins and no net moment, has a gap that is 0.11 eV wider."]}, "run_times": {"this_property": ["Our DFT code, r²SCAN single point with Bader charges (32 atoms, 96 k-points, spin-polarised): 75 s on 16 vCPUs (AMD EPYC)."]}}